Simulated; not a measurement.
{"formula": "V2W3", "space_group": "P-1", "property": "plasma frequency and Fermi velocity", "method": {"name": "r²SCAN", "program": "The DFT code and BoltzTraP2 26.3.1", "known_error": "In our tests on 28 metals, its plasma frequencies missed the measured ones by 13% in the median and were mostly too high, most of all in the magnets Fe and FeSn, at 1.7 and 2.6 times the measured."}, "notes": ["BoltzTraP2 interpolated the bands from 5509 irreducible k-points. The sums over the Fermi surface are at 300 K, without spin–orbit coupling. The plasma frequency is Drude's, unscreened. All electrons are taken to have one mean free path λ, which isn't calculated. Correlations that make electrons heavier are left out."], "values": {"plasma_frequency_eV": 5.68, "rms_fermi_velocity_1e5_m_per_s": 5.82, "resistivity_times_mean_free_path_1e-16_ohm_m2": 9.78, "lowest_plasma_frequency_eV": 5.15, "highest_plasma_frequency_eV": 6.41, "resistivity_times_mean_free_path_along_best_axis_1e-16_ohm_m2": 8.1, "resistivity_times_mean_free_path_along_worst_axis_1e-16_ohm_m2": 11.5}, "structure": {"cell": {"a": 5.12, "b": 5.127, "c": 6.74, "alpha": 69.81, "beta": 78.31, "gamma": 63.36}, "sites": [["V", "2i", 0.0492, 0.252, 0.3978], ["V", "2i", 0.2483, 0.2508, 0.001], ["W", "2i", 0.1482, 0.75, 0.2015], ["W", "2i", 0.3486, 0.7492, 0.8006], ["W", "2i", 0.4494, 0.2477, 0.603]], "relaxed_in": "r²SCAN", "starting_structure": "a calculated one from the Alexandria database"}, "ground_state": {"method": "r²SCAN", "program": "dft", "energy_above_hull_meV_per_atom": 5, "magnetic_order": "none"}, "notes_on_the_results": {"notes": ["The plasma frequency is 6.41 eV at 32° from the normal to the bc plane, 5.41 at 31° from b and 5.15 at 16° from the normal to the ab plane, with a root mean square of 5.68.", "The resistivity times λ is 8.10 × 10⁻¹⁶ Ω m² at 31° from the normal to the bc plane, 10.4 at 29° from b and 11.5 at 15° from the normal to the ab plane, with a harmonic mean of 9.78."]}, "run_times": {"this_property": ["r²SCAN single point with band energies, 12 runs (10 atoms, 336 k-points): from 11 s (bands at 320 k-points) to 33 s (bands at 1,102 k-points) on 16 vCPUs, summing to 5.1 min.", "BoltzTraP2, band interpolation and Boltzmann transport, 3 runs (10 atoms): from 10 s (8 bands, 244 irreducible k-points) to 28 s (10 bands, 1,948 irreducible k-points) on 4 vCPUs (AMD EPYC), summing to 53 s.", "BoltzTraP2, band interpolation and Boltzmann transport (10 atoms, 10 bands, 5,509 irreducible k-points): 70 s on 32 vCPUs (AMD EPYC).", "Together these used 2.0 vCPU-hours."]}}